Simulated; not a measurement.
{"formula": "CrAu5", "space_group": "Cm", "property": "relaxed structure and formation energy", "method": {"name": "r²SCAN", "program": "dft", "known_error": "On magnetic metals in our tests, it missed measured formation enthalpies by 0.08 eV per atom and volumes by 2% on average. Its competing phases and elements may have used any of our builds. Put on one zero, their energies agreed within 0.13 meV per atom in nine of ten, but about one magnetic run in fifty ended in another state."}, "notes": ["DFT took every step of the relaxation. No distortion of lower symmetry was looked for, except any that an order of spins or orbitals brings, so the crystal may be unstable against one.", "The values with spin–orbit coupling rest on a further run, with no atom moved and the spins started along c. All the others leave it out.", "The hull is built from a list of measured and predicted phases of these elements, in the same method. Most of those were relaxed by a learned potential and then loosely by DFT, which in a few left the potential's cell as it was.", "In our tests the cohesive energies of 22 transition metals missed by 0.4 eV per atom on average, and a compound carries its elements' errors in proportion.", "The states at the Fermi level are averaged over about 0.1 eV.", "A label such as Au1 counts that element's sites, in the structure's order.", "The formation energy is relative to antiferromagnetic bcc Cr and fcc Au.", "r²SCAN puts the magnetic metals Cr, Fe and Co too low in energy beside many of their compounds, so one that has been made can seem unstable, most of all where that element is among its competing phases. In our tests, the formation energies of CoSb, Co₂P, Zr₂Co, HfCo₂, FeGe, FeSi and Cr₃Si lay about 0.1 to 0.2 eV per atom above measured ones, but those of Pt's alloys with Cr or Fe (CrPt₃, FePt, FePt₃ and Fe₃Pt) lay about as far below.", "r²SCAN can give a metal moments that are too large, or that the real one lacks, and can choose the wrong order."], "caution": "Some of these results are doubtful; see the notes after them.", "structure": {"cell": {"a": 10.825, "b": 2.909, "c": 6.874, "beta": 106.95}, "sites": [["Cr", "2a", 0, 0, 0], ["Au", "2a", 0.049, 0, 0.605], ["Au", "2a", 0.3361, 0, 0.6766], ["Au", "2a", 0.3867, 0, 0.2612], ["Au", "2a", 0.6634, 0, 0.3279], ["Au", "2a", 0.7133, 0, 0.9374]], "relaxed_in": "r²SCAN", "before_relaxation": {"source": "a calculated one from the Alexandria database", "space_group": "Cm", "cell": {"a": 10.869, "b": 2.979, "c": 6.874, "beta": 106.92}, "sites": [["Cr", "2a", 0, 0, 0], ["Au", "2a", 0.0463, 0, 0.5999], ["Au", "2a", 0.3367, 0, 0.6767], ["Au", "2a", 0.3842, 0, 0.2553], ["Au", "2a", 0.662, 0, 0.326], ["Au", "2a", 0.7111, 0, 0.9318]]}}, "values": {"formation_energy_eV_per_atom": -0.025, "energy_above_hull_meV_per_atom": 42, "cohesive_energy_eV_per_atom": 3.46, "band_gap_eV": 0.0, "states_at_fermi_level_per_eV_per_atom": 0.32, "unenhanced_sommerfeld_coefficient_mJ_per_K2_per_mol_of_atoms": 0.76, "density_g_per_cm3": 16.63, "volume_Å3_per_atom": 17.25, "magnetic_order": "antiferromagnetic", "kind_of_order_is_decided_in_this_method": true, "net_moment_μB_per_formula_unit": 0.0, "formation_energy_with_spin_orbit_eV_per_atom": -0.03, "band_gap_with_spin_orbit_eV": 0.0, "states_at_fermi_level_with_spin_orbit_per_eV_per_atom": 0.34, "dimensions_of_bonding": 3, "is_polar": true, "nearest_neighbours_Å": {"Cr–Au": 2.81, "Au–Au": 2.85}, "neighbours": {"Cr": "10 Au at 2.81 to 3.01 Å and 2 Cr at 2.91 Å [anticuboctahedron]", "Au1": "11 Au at 2.85 to 3.00 Å and 1 Cr at 2.91 Å [anticuboctahedron]", "Au2": "2 Cr at 2.81 Å and 10 Au at 2.89 to 3.06 Å [anticuboctahedron]", "Au3": "2 Cr at 2.85 Å and 10 Au at 2.86 to 3.06 Å [anticuboctahedron]", "Au4": "2 Cr at 2.83 Å and 10 Au at 2.89 to 2.97 Å [anticuboctahedron]", "Au5": "9 Au at 2.85 to 2.91 Å and 3 Cr (2 at 2.87 and 1 at 3.01 Å) [anticuboctahedron]"}, "lowest_mixture_of_other_formulas": [{"formula": "CrAu4", "space_group": "I4/m", "share_of_atoms": 0.833, "formation_energy_eV_per_atom": -0.08, "structure_is_from": "the Materials Project"}, {"formula": "Au", "share_of_atoms": 0.167}], "energy_above_that_mixture_meV_per_atom": 42, "lower_form_from_a_second_start": {"space_group": "C2/m", "cell": {"a": 9.057, "b": 4.084, "c": 5.837, "beta": 107.21}, "sites": [["Cr", "2a", 0, 0, 0], ["Au", "2c", 0, 0, 0.5], ["Au", "4i", 0.3323, 0, 0.162], ["Au", "4i", 0.3378, 0, 0.6722]]}}, "notes_on_the_results": {"notes": ["Started from a learned potential's guess instead, DFT relaxes the crystal into another form, with space group C2/m and 17.19 Å³ per atom, which is 32 meV per atom lower, and which the energy above the hull doesn't count. That form is antiferromagnetic, with moments of up to 3.81 μB within atomic spheres.", "Neighbours in that form: Cr has 12 Au at 2.87 to 2.92 Å [cuboctahedron]. Au1 has 10 Au (4 at 2.87, 2 at 2.92 and 4 at 2.93 Å) and 2 Cr at 2.92 Å [cuboctahedron]. Au2 has 9 Au at 2.85 to 2.96 Å and 3 Cr (2 at 2.87 and 1 at 2.88 Å) [cuboctahedron]. Au3 has 10 Au at 2.85 to 2.97 Å and 2 Cr at 2.89 Å [cuboctahedron].", "The other values and the later notes are of the crystal, and not of that form.", "Another structure of this formula, one from Alexandria in space group Cmmm, lies 26 meV per atom below the crystal. That structure has a formation energy of −0.051 eV per atom and 17.2 Å³ per atom, and is listed with 6 atoms in its primitive cell. On its own mesh of k-points, that structure's gap is zero in r²SCAN.", "In its magnetic order, a distortion strains the crystal by up to 0.2% and shifts atoms by up to 0.01 Å, which is averaged out in the structure that is given."]}, "run_times": {"relaxation_and_ground_state": ["The learned potential PET-OMat, first guess at the structure, which DFT may not use (6 atoms): 9 s on 4 vCPUs (AMD EPYC).", "r²SCAN single point, 9 runs (6 atoms, spin-polarised): from 17 s (96 k-points) to 74 s (480 k-points, light settings) on 4 vCPUs (Intel Xeon), summing to 6.8 min.", "r²SCAN single point, 25 runs (spin-polarised): from 7 s (12 atoms, 225 k-points, light settings) to 2.9 min (12 atoms, 486 k-points) on 16 vCPUs, summing to 16 min.", "r²SCAN relaxation, 11 runs (spin-polarised): from 12 s (6 atoms, 400 k-points, 5 steps) to 2.5 min (12 atoms, 486 k-points, 6 steps) on 16 vCPUs, summing to 10 min.", "r²SCAN single point with band energies (12 atoms, 486 k-points, bands at 562 k-points, spin-polarised): 73 s on 16 vCPUs (AMD EPYC).", "r²SCAN single point with density of states (12 atoms, 100 k-points, 800-point k-mesh for the density of states, spin-polarised): 93 s on 16 vCPUs (Intel Xeon).", "r²SCAN+SOC single point with density of states (12 atoms, 100 k-points, 800-point k-mesh for the density of states): 4.7 min on 16 vCPUs (Intel Xeon).", "Together these used 9.4 vCPU-hours."]}}